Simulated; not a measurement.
{"material": "amorphous Si₅₅Y₂₃Sr₂₂ oxynitride with 35% N", "family": "silicate, aluminate and oxynitride glasses", "design": {"Al": 0, "Mg": 0, "Sr": 22, "La": 0, "Y": 23, "Sc": 0, "Ta": 0, "Ti": 0, "nitrogen": 35}, "nominal_atomic_percent": {"Si": 22.75, "Y": 9.52, "Sr": 9.1, "O": 38.11, "N": 20.52}, "method": "A learned potential (a NEP fitted to r²SCAN) cooled 16 melts of about 400 atoms from 3901 K at 7 K/ps in LAMMPS. Anions were kept from pairing in the melts, and any percentage of N in the name is of the anions. The densities and neighbours are the potential's, at 300 K, over the 16 that stayed amorphous. The mean coordination counts the anions around a cation, which lie within 2.1 Å of Si, 3.3 Å of Sr and 3 Å of Y, or 0.1 Å more for nitrogen. The neighbours are counted in the same way. The rest are means over small cells, which the potential quenched faster. r²SCAN in the DFT code relaxed the atoms without spin, in a cell whose volume the potential had set, and HSE06 was run on the result. A gap lies between a cell's highest filled and lowest empty levels at Γ, so tail and defect states count. The formation energy is from the elements' crystals and O₂ and N₂ molecules, with no correction. The quench is many orders of magnitude faster than any real melt's, and the glass has no hydrogen or pores, so a deposited film may be denser or lighter. This composition may crystallise, unmix or lose nitrogen when it is really melted.", "check_against_measurements": {"summary": "This method's density was compared with 56 measurements on bulk silicate, aluminate and oxynitride glasses, of which 23 were new after the potential's last refit. It was 4% low on average and 11% low at worst, in the only glass with Ta, and a change between two glasses was off by 3.7% (root mean square). Only one glass had Ti, and every one with nitrogen also had Mg, Sr, Sc, Y or La. The number density is the same quantity over the known mean mass, so it has the same errors. No deposited film was compared, and nor was any gap, formation energy or coordination number.", "properties": {"density": {"bar": "met", "least_change_taken_as_resolved": "8%"}, "number density": {"bar": "met", "least_change_taken_as_resolved": "8%"}}}, "density_g_per_cm3": {"mean": 3.777, "standard_error": 0.007}, "atoms_per_nm3": {"mean": 71.552, "standard_error": 0.14}, "mean_coordination": {"mean": 5.223, "standard_error": 0.01}, "formation_energy_ev_per_atom": {"mean": -2.545, "standard_error": 0.016}, "r2scan_gap_ev": {"mean": 3.294, "standard_error": 0.105}, "hse06_gap_ev": {"mean": 4.146, "standard_error": 0.107}, "each_glass_density_g_per_cm3": [3.767, 3.817, 3.791, 3.736, 3.76, 3.776, 3.774, 3.804, 3.766, 3.779, 3.778, 3.775, 3.776, 3.766, 3.718, 3.849], "neighbours": {"Si": {"O": {"number": 2.062, "distance_angstrom": 1.662}, "N": {"number": 1.938, "distance_angstrom": 1.723}}, "Sr": {"O": {"number": 4.971, "distance_angstrom": 2.687}, "N": {"number": 2.155, "distance_angstrom": 2.853}}, "Y": {"O": {"number": 4.423, "distance_angstrom": 2.36}, "N": {"number": 1.911, "distance_angstrom": 2.469}}}, "small_cells": {"asked": 6, "relaxed": 6, "with_hse06": 6, "whose_relaxation_ended_early": 0, "with_crystalline_order": 0}, "run_times": ["a learned potential's quench at 7 K/ps in LAMMPS, 4 melts to a run, 4 runs (399 to 401 atoms): 4,186 to 4,285 s each on 4 vCPUs (AMD EPYC).", "a learned potential's quench of 6 small cells in LAMMPS (80 atoms): 208 s on 4 vCPUs (AMD EPYC).", "r²SCAN relaxation, 6 runs (77 to 82 atoms): 27 to 45 s each on 16 vCPUs (AMD EPYC, Intel Xeon).", "r²SCAN single point, 6 runs (77 to 82 atoms): 6 to 14 s each on 16 vCPUs (AMD EPYC, Intel Xeon).", "HSE06 single point, 6 runs (77 to 82 atoms): 18 to 24 s each on 16 vCPUs (AMD EPYC, Intel Xeon)."]}